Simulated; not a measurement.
{"formula": "GeNb2O6", "space_group": "Cc", "property": "relaxed structure and formation energy", "method": {"name": "r²SCAN", "program": "dft", "known_error": "On oxides and halides in our tests, it missed measured formation enthalpies by 0.07 eV per atom and volumes by 1% on average. Its competing phases and elements may have used any of our builds. Put on one zero, their energies agreed within 0.13 meV per atom in nine of ten, but about one magnetic run in fifty ended in another state."}, "notes": ["A learned potential took the relaxation's first steps, and DFT finished it. No distortion of lower symmetry was looked for, except any that an order of spins or orbitals brings, so the crystal may be unstable against one.", "The hull is built from a list of measured and predicted phases of these elements, in the same method. Most of those were relaxed by a learned potential and then loosely by DFT, which in a few left the potential's cell as it was.", "In our tests the cohesive energies of 22 transition metals missed by 0.4 eV per atom on average, and a compound carries its elements' errors in proportion.", "A label such as Nb1 counts that element's sites, in the structure's order.", "The gap in r²SCAN is typically 20 to 30% too narrow, by our tests."], "values": {"formation_energy_eV_per_atom": -2.533, "energy_above_hull_meV_per_atom": 17, "cohesive_energy_eV_per_atom": 6.29, "band_gap_eV": 2.08, "gap_is_direct": false, "least_direct_gap_eV": 2.11, "density_g_per_cm3": 5.14, "volume_Å3_per_atom": 12.73, "magnetic_order": "none", "dimensions_of_bonding": 3, "is_polar": true, "nearest_neighbours_Å": {"Nb–O": 1.81, "Ge–O": 1.9}, "neighbours": {"Ge": "3 O (1 at 1.90 and 2 at 2.00 Å) [GeO₃ trigonal pyramid]", "Nb1 and Nb2": "6 O at 1.81 to 2.21 Å [NbO₆ octahedron, uneven bonds, angles 76 to 101°]", "O1": "1 Nb at 1.98 Å and 2 Ge at 2.00 Å", "O2": "2 Nb at 1.81 and 2.07 Å (148° apart)", "O3": "3 Nb (1 at 1.92, 1 at 2.20 and 1 at 2.21 Å)", "O4": "3 Nb (1 at 2.02, 1 at 2.07 and 1 at 2.18 Å)", "O5": "2 Nb at 1.85 and 2.00 Å (154° apart)", "O6": "1 Nb at 1.84 Å and 1 Ge at 1.90 Å (Nb–O–Ge 152°)"}, "shortest_distances_of_other_pairs_Å": {"Ge–Ge": 3.34, "Nb–Nb": 3.39, "Ge–Nb": 3.48}, "lowest_mixture_of_other_formulas": [{"formula": "Nb2O5", "space_group": "C2/c", "share_of_atoms": 0.778, "formation_energy_eV_per_atom": -2.889, "structure_is_from": "the Materials Project"}, {"formula": "GeO2", "space_group": "P4_2/mnm", "share_of_atoms": 0.167, "formation_energy_eV_per_atom": -1.818, "structure_is_from": "the Materials Project"}, {"formula": "Ge", "share_of_atoms": 0.056}], "energy_above_that_mixture_meV_per_atom": 17}, "structure": {"cell": {"a": 16.862, "b": 4.876, "c": 5.574, "beta": 89.99}, "sites": [["Ge", "4a", 0, 0.1895, 0], ["Nb", "4a", 0.1627, 0.2457, 0.3805], ["Nb", "4a", 0.3255, 0.2567, 0.0232], ["O", "4a", 0.0599, 0.077, 0.2946], ["O", "4a", 0.1321, 0.4588, 0.6309], ["O", "4a", 0.2083, 0.0612, 0.0457], ["O", "4a", 0.2713, 0.4371, 0.3423], ["O", "4a", 0.3483, 0.0415, 0.7598], ["O", "4a", 0.4213, 0.4253, 0.0756]], "relaxed_in": "r²SCAN", "before_relaxation": {"source": "a guess, made by putting other elements into another crystal's structure, and relaxing or resizing it with learned potentials", "space_group": "Cc", "cell": {"a": 16.83, "b": 4.888, "c": 5.563, "beta": 90.38}, "sites": [["Ge", "4a", 0, 0.1875, 0], ["Nb", "4a", 0.1631, 0.2455, 0.3857], ["Nb", "4a", 0.326, 0.2562, 0.0267], ["O", "4a", 0.06, 0.076, 0.2982], ["O", "4a", 0.1323, 0.4623, 0.6329], ["O", "4a", 0.2085, 0.0613, 0.0489], ["O", "4a", 0.2723, 0.4372, 0.3456], ["O", "4a", 0.3487, 0.0447, 0.7607], ["O", "4a", 0.4232, 0.4209, 0.0801]]}}, "notes_on_the_results": {"notes": ["Through its 3 O, Ge shares corners with 2 Ge (Ge–O–Ge 113°) and 3 Nb. Through its 6 O, Nb1 shares an edge with 1 Nb, and corners with 2 Ge and 6 Nb (Nb–O–Nb 126 to 148°). Through its 6 O, Nb2 shares an edge with 1 Nb, and corners with 1 Ge and 6 Nb (Nb–O–Nb 121 to 154°).", "The formation energy is relative to diamond Ge, bcc Nb and O₂ molecules.", "Another structure of this formula, one built by analogy with a form of SnNb₂O₆, in space group C2/c, lies 6 meV per atom above the crystal.", "The relaxed crystal is itself among the listed phases, one built by analogy with a form of SnNb₂O₆.", "No moments survive from a start with parallel spins.", "The band gap is indirect, from the zone-boundary point k = (1, 0, 0) to a point near k = (0.89, 0.26, −0.13). The least direct gap lies at the zone-boundary point k = (1, 0, 0). Here k is in the reciprocal axes of the conventional cell."]}, "run_times": {"relaxation_and_ground_state": ["The learned potential PET-MAD, first guess at the structure, which DFT may not use (18 atoms): 12 s on 4 vCPUs (Intel Xeon).", "r²SCAN single point (18 atoms, 36 k-points, spin-polarised): 14 s on 4 vCPUs (AMD EPYC).", "r²SCAN single point (18 atoms, 192 k-points): 13 s on 16 vCPUs (AMD EPYC).", "r²SCAN relaxation (18 atoms, 36 k-points, 8 steps): 12 s on 16 vCPUs (AMD EPYC).", "r²SCAN single point with band energies (18 atoms, 36 k-points, bands at 94 k-points): 10 s on 16 vCPUs (AMD EPYC).", "r²SCAN single point with band energies, 2 runs (18 atoms, 36 k-points): 9 s (bands at 15 k-points) and 14 s (bands at 41 k-points) on 4 vCPUs (AMD EPYC).", "Together these used 13 vCPU-minutes."]}}